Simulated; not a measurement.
{"material": "Pm-3m ScAl₃(100) on Pm-3m VIr₃(100)", "family": "joints between two conductors", "design": {"substrate": "VIr3", "film": "ScAl3", "fit": 1}, "method": "One abrupt interface between two stoichiometric slabs in vacuum, at 0 K, with the film strained to the substrate. Indices are on the axes of each space group's standard setting. Each crystal was relaxed beforehand in r²SCAN+rVV10 in VASP. The learned potential PET-MAD ranked its faces and endings, and with D3 chose the arrangement, and but for magnetic metals and some other magnets set the film's thinning and inner displacements and each slab's far face, which DFT holds as they are. r²SCAN+rVV10 in our DFT code (PAW, 480 eV, dipole correction) relaxed up to 6 Å on each side of the interface, and the same atoms of each slab alone, for up to three pairs of endings. The values are those of the pair with the highest work of separation less the cost of its two cuts, which is the potential's less what the bare slabs gain in DFT.", "check_against_measurements": {"summary": "The works were compared with published values for 30 pairs. The 6 pairs of solid elements, whose values rest on estimated surface energies, were 0.27 J/m² off (root mean square), but the 24 of a metal on a carbide, nitride or boride, mostly measured as liquid drops and then raised by 28% (the median by which the solid metals' calculated surface energies exceed their liquids' measured surface tensions), were 1.3 J/m² too high on average, and their differences hardly beat predicting none (1.15 against 1.26 J/m²). The work functions of 41 faces, nearly all of elements, were 0.31 eV off, and 0.11 eV too low on average. Works between other compounds, and the distance, are unchecked. About a fifth of the library was added after this comparison: most of its magnets, ordered alloys and semimetals, every crystal of over 24 atoms, and those with Pr, Nd or a noble gas.", "properties": {"work of separation": {"bar": "missed, with an error in a change of 1.18 J/m², against a bar of 0.45 and 1.44 for predicting no change", "least_change_taken_as_resolved": "1.45 J/m²"}, "contact potential": {"bar": "missed, with an error in a change of 0.41 eV, against a bar of 0.30 and 0.82 for predicting no change", "least_change_taken_as_resolved": "0.45 eV"}}}, "warnings": ["Nothing tests how far the two crystals would react in time, or whether this interface could be grown. Other faces, endings or oxygen contents can give very different values."], "substrate": {"formula": "VIr3", "space_group": "Pm-3m", "lattice_lengths_A": [3.8, 3.8, 3.8], "face": "(100)", "cells_in_the_ending": 1, "outer_planes_before_relaxing": "Ir₂, VIr at 1.9 Å", "on_the_relaxed_bare_face": "each element's outermost atom lies at a depth of 0.0 Å for Ir and 1.7 Å for V", "bare_work_function_eV": 5.18}, "film": {"formula": "ScAl3", "space_group": "Pm-3m", "lattice_lengths_A": [4.079, 4.079, 4.079], "face": "(100)", "cells_in_the_ending": 1, "outer_planes_before_relaxing": "Al₂, ScAl at 2.0 Å", "on_the_relaxed_bare_face": "each element's outermost atom lies at a depth of 0.0 Å for Al and 2.0 Å for Sc", "note": "The lattice lengths are the unstrained crystal's, and the bare levels the strained film's.", "bare_work_function_eV": 4.55}, "fit": "4 cells of ScAl₃(100) on 5 of VIr₃(100), with [001] along [012], in 72.2 Å² and 128 atoms; the film is strained by +4.1% and +4.1% in the plane and −2.6% along its normal", "values": {"work_of_separation_J_per_m2": 5.61, "shortest_distance_across_A": 2.5, "contact_potential_eV": -0.63}, "standard_errors": {"work_of_separation_J_per_m2": 0.12, "contact_potential_eV": 0.03}, "definitions": {"work_of_separation_J_per_m2": "The energy to part the interface into two relaxed slabs, with the film still strained.", "shortest_distance_across_A": "The shortest distance between an atom of the substrate and one of the film.", "contact_potential_eV": "The film's work function less the substrate's, on the bare faces that join.", "standard_errors": "Rough allowances for tied endings, a field in a slab, charge in r²SCAN's bands or a semimetal's gap on the k-mesh. They aren't statistical, and leave out the method's own error."}, "search": ["the learned potential PET-MAD, with D3's dispersion, relaxed 32 placings of 4 pairs of endings, and has a work of separation of 5.65 J/m² for this one", "VIr₃ ends, before relaxing and in one cell of its face, in Ir₂, VIr at 1.9 Å", "ScAl₃ ends, before relaxing and in one cell of its face, in Al₂, ScAl at 2.0 Å"], "other_endings": ["in the same DFT with VIr₃ ending in VIr, Ir₂ at 1.9 Å, which ranks 0.23 J/m² behind: contact potential −0.69 eV and work of separation 5.37 J/m², with a bare work function of 5.25 eV for VIr₃ and Al–Ir nearest across (its joined cell's furthest atom, of Al, moved 0.89 Å)", "in the same DFT with ScAl₃ ending in ScAl, Al₂ at 2.0 Å, which ranks 0.78 J/m² behind: contact potential −1.29 eV and work of separation 4.83 J/m², with a bare work function of 3.89 eV for ScAl₃ and Al–Ir nearest across (its joined cell's furthest atom, of Al, moved 0.88 Å)", "another pair of endings ties with the first, in this ranking or in the potential's alone, so its values could have come first"], "bonding": "shortest distance across 2.50 Å (Al–Ir, the film's atom first); contacts within 1.17 times their covalent radii and 0.7 Å of both atoms' shortest: Al–Ir 44.3 per nm² at 2.50–2.71 Å", "structure": {"cell_A": [[3.8, 7.599, 0.0], [-7.599, 3.8, 0.0], [0.0, 0.0, 38.4]], "symbols": "V Ir Ir Ir V Ir Ir Ir V Ir Ir Ir V Ir Ir Ir V Ir Ir Ir V Ir Ir Ir V Ir Ir Ir V Ir Ir Ir V Ir Ir Ir V Ir Ir Ir V Ir Ir Ir V Ir Ir Ir V Ir Ir Ir V Ir Ir Ir V Ir Ir Ir V Ir Ir Ir V Ir Ir Ir V Ir Ir Ir V Ir Ir Ir V Ir Ir Ir Sc Al Al Al Sc Al Al Al Sc Al Al Al Sc Al Al Al Sc Al Al Al Sc Al Al Al Sc Al Al Al Sc Al Al Al Sc Al Al Al Sc Al Al Al Sc Al Al Al Sc Al Al Al", "substrate_atoms": 80, "positions_from_the_learned_potential_A": [[-3.79, 3.8, 6.78], [-1.9, 5.7, 6.67], [-3.8, 5.7, 8.54], [-1.9, 3.8, 8.54], [-3.8, 3.8, 10.54], [-1.9, 5.7, 10.46], [-3.8, 5.7, 12.37], [-1.9, 3.8, 12.37], [-3.8, 3.8, 14.27], [-1.9, 5.7, 14.27], [-3.8, 5.7, 16.14], [-1.9, 3.8, 16.14], [-3.82, 3.79, 18.1], [-1.9, 5.7, 18.05], [-3.78, 5.69, 19.9], [-1.89, 3.82, 19.9], [-3.79, 7.6, 6.78], [-1.9, 9.5, 6.67], [-3.8, 9.5, 8.54], [-1.9, 7.6, 8.54], [-3.8, 7.6, 10.54], [-1.9, 9.5, 10.46], [-3.8, 9.5, 12.37], [-1.9, 7.6, 12.37], [-3.8, 7.6, 14.27], [-1.9, 9.5, 14.27], [-3.79, 9.5, 16.16], [-1.9, 7.6, 16.14], [-3.81, 7.62, 18.11], [-1.86, 9.48, 18.07], [-3.79, 9.51, 19.88], [-1.91, 7.58, 19.9], [-7.59, 3.8, 6.78], [-5.7, 5.7, 6.67], [0.0, 1.9, 8.54], [-5.7, 3.8, 8.54], [-3.8, 11.4, 10.54], [-5.7, 5.7, 10.46], [0.0, 1.9, 12.37], [-5.7, 3.8, 12.37], [0.0, 0.0, 14.27], [-5.7, 5.7, 14.27], [-0.01, 1.9, 16.16], [-5.7, 3.81, 16.16], [-7.6, 3.8, 18.09], [-5.68, 5.75, 18.07], [-0.01, 1.89, 19.88], [-5.71, 3.81, 19.88], [0.01, 3.8, 6.78], [1.9, 5.7, 6.67], [0.0, 5.7, 8.54], [-5.7, 7.6, 8.54], [0.0, 3.8, 10.54], [1.9, 5.7, 10.46], [0.0, 5.7, 12.37], [1.9, 3.8, 12.37], [0.0, 3.8, 14.27], [1.9, 5.7, 14.27], [-0.0, 5.7, 16.14], [1.9, 3.8, 16.14], [0.02, 3.78, 18.11], [1.88, 5.65, 18.07], [-0.02, 5.71, 19.9], [-5.7, 7.6, 20.08], [0.01, 7.6, 6.78], [-1.9, 1.9, 6.67], [0.0, 9.5, 8.54], [1.9, 7.6, 8.54], [0.0, 7.6, 10.54], [-1.9, 1.9, 10.46], [-0.0, 9.5, 12.37], [1.9, 7.6, 12.37], [0.0, 7.6, 14.27], [-1.9, 1.9, 14.27], [-3.8, 1.9, 16.14], [1.9, 7.6, 16.16], [0.03, 7.61, 18.11], [-1.95, 1.92, 18.07], [-3.8, 1.9, 20.08], [1.92, 7.59, 19.88], [1.9, 3.8, 31.73], [-2.85, 8.55, 31.71], [2.85, 5.7, 29.78], [-3.8, 6.65, 29.78], [1.9, 3.8, 27.75], [-2.85, 8.55, 27.76], [-4.71, 9.52, 25.75], [-3.77, 6.6, 25.74], [1.9, 3.8, 23.84], [-2.86, 8.55, 23.95], [2.03, 5.81, 21.64], [-3.69, 7.48, 21.62], [3.8, 7.6, 31.73], [-4.75, 4.75, 31.71], [0.95, 1.9, 29.78], [-5.7, 2.85, 29.78], [3.8, 7.6, 27.75], [-4.75, 4.75, 27.76], [0.9, 1.88, 25.75], [-5.72, 2.9, 25.75], [3.79, 7.6, 23.58], [-4.75, 4.75, 23.94], [-5.83, 5.59, 21.64], [-2.01, 9.63, 21.64], [-1.9, 5.7, 31.73], [0.95, 6.65, 31.71], [-0.95, 7.6, 29.78], [-0.0, 4.75, 29.78], [-1.9, 5.7, 27.75], [0.95, 6.65, 27.76], [-1.01, 7.57, 25.74], [-0.03, 4.8, 25.74], [-1.9, 5.7, 23.5], [0.95, 6.66, 23.95], [-0.12, 7.5, 21.62], [-0.1, 3.92, 21.62], [-0.0, 9.5, 31.73], [-0.95, 2.85, 31.71], [-2.85, 3.8, 29.78], [-1.9, 0.95, 29.78], [-0.0, 9.5, 27.75], [-0.95, 2.85, 27.76], [-2.8, 3.83, 25.74], [1.92, 8.5, 25.75], [-0.0, 9.5, 23.84], [-0.95, 2.85, 23.95], [-3.68, 3.9, 21.62], [-1.79, 1.77, 21.64]], "relaxed_positions_A": [[-3.79, 3.8, 6.78], [-1.9, 5.7, 6.67], [-3.8, 5.7, 8.54], [-1.9, 3.8, 8.54], [-3.8, 3.8, 10.54], [-1.9, 5.7, 10.46], [-3.8, 5.7, 12.37], [-1.9, 3.8, 12.37], [-3.8, 3.8, 14.27], [-1.9, 5.7, 14.27], [-3.8, 5.69, 16.14], [-1.89, 3.8, 16.14], [-3.82, 3.79, 18.13], [-1.9, 5.7, 18.06], [-3.79, 5.69, 19.89], [-1.89, 3.81, 19.89], [-3.79, 7.6, 6.78], [-1.9, 9.5, 6.67], [-3.8, 9.5, 8.54], [-1.9, 7.6, 8.54], [-3.8, 7.6, 10.54], [-1.9, 9.5, 10.46], [-3.8, 9.5, 12.37], [-1.9, 7.6, 12.37], [-3.8, 7.6, 14.27], [-1.9, 9.5, 14.27], [-3.8, 9.5, 16.16], [-1.91, 7.6, 16.14], [-3.81, 7.62, 18.13], [-1.85, 9.48, 18.07], [-3.79, 9.51, 19.86], [-1.91, 7.59, 19.89], [-7.59, 3.8, 6.78], [-5.7, 5.7, 6.67], [0.0, 1.9, 8.54], [-5.7, 3.8, 8.54], [-3.8, 11.4, 10.54], [-5.7, 5.7, 10.46], [0.0, 1.9, 12.37], [-5.7, 3.8, 12.37], [0.0, 0.0, 14.27], [-5.7, 5.7, 14.27], [-0.0, 1.9, 16.16], [-5.7, 3.8, 16.16], [-7.6, 3.8, 18.13], [-5.68, 5.75, 18.07], [-0.01, 1.89, 19.86], [-5.71, 3.81, 19.86], [0.01, 3.8, 6.78], [1.9, 5.7, 6.67], [0.0, 5.7, 8.54], [-5.7, 7.6, 8.54], [0.0, 3.8, 10.54], [1.9, 5.7, 10.46], [0.0, 5.7, 12.37], [1.9, 3.8, 12.37], [0.0, 3.8, 14.27], [1.9, 5.7, 14.27], [-0.0, 5.71, 16.14], [1.9, 3.8, 16.14], [0.01, 3.78, 18.13], [1.88, 5.65, 18.07], [-0.01, 5.71, 19.89], [-5.7, 7.6, 20.09], [0.01, 7.6, 6.78], [-1.9, 1.9, 6.67], [0.0, 9.5, 8.54], [1.9, 7.6, 8.54], [0.0, 7.6, 10.54], [-1.9, 1.9, 10.46], [0.0, 9.5, 12.37], [1.9, 7.6, 12.37], [0.0, 7.6, 14.27], [-1.9, 1.9, 14.27], [-3.8, 1.9, 16.14], [1.9, 7.59, 16.16], [0.02, 7.61, 18.13], [-1.95, 1.92, 18.07], [-3.8, 1.9, 20.09], [1.91, 7.59, 19.86], [1.9, 3.8, 31.83], [-2.85, 8.55, 31.81], [2.85, 5.7, 29.88], [-3.8, 6.65, 29.88], [1.9, 3.8, 27.85], [-2.85, 8.55, 27.86], [-4.72, 9.51, 25.84], [-3.78, 6.61, 25.83], [1.9, 3.8, 23.84], [-2.86, 8.55, 23.98], [2.05, 5.83, 21.65], [-3.7, 7.47, 21.65], [3.8, 7.6, 31.83], [-4.75, 4.75, 31.81], [0.95, 1.9, 29.88], [-5.7, 2.85, 29.88], [3.8, 7.6, 27.85], [-4.75, 4.75, 27.86], [0.91, 1.88, 25.84], [-5.72, 2.88, 25.84], [3.8, 7.6, 23.65], [-4.75, 4.74, 23.98], [-5.86, 5.57, 21.65], [-2.03, 9.65, 21.65], [-1.9, 5.7, 31.83], [0.95, 6.65, 31.81], [-0.95, 7.6, 29.88], [-0.0, 4.75, 29.88], [-1.9, 5.7, 27.85], [0.95, 6.65, 27.86], [-0.99, 7.58, 25.83], [-0.02, 4.79, 25.83], [-1.9, 5.7, 23.55], [0.95, 6.66, 23.98], [-0.13, 7.5, 21.65], [-0.1, 3.93, 21.65], [-0.0, 9.5, 31.83], [-0.95, 2.85, 31.81], [-2.85, 3.8, 29.88], [-1.9, 0.95, 29.88], [-0.0, 9.5, 27.85], [-0.95, 2.85, 27.86], [-2.81, 3.82, 25.83], [1.91, 8.52, 25.84], [-0.0, 9.5, 23.84], [-0.95, 2.85, 23.98], [-3.67, 3.9, 21.65], [-1.77, 1.74, 21.65]], "largest_force_eV_per_A": 0.013}, "run_times": ["structure search with the learned potential PET-MAD and D3 (128 atoms): 167 s on 16 vCPUs (Intel Xeon).", "r²SCAN+rVV10 relaxation of a slab in our DFT code, 7 runs (48 to 128 atoms): 24 to 183 s each on 16 vCPUs (AMD EPYC, Intel Xeon).", "r²SCAN+rVV10 single point of a slab in our DFT code, 7 runs (48 to 128 atoms): 20 to 368 s each on 16 vCPUs (AMD EPYC, Intel Xeon)."]}